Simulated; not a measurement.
{"formula": "Zr2TiNi2Pd2As4", "space_group": "Pm", "property": "Seebeck coefficient against doping and temperature", "of": {"carriers": "electrons"}, "method": {"name": "Boltzmann equation at a constant relaxation time, on HSE06's bands with spin–orbit coupling, as our own script fitted them to its levels and r²SCAN's", "program": "The DFT code and BoltzTraP2 26.3.1", "known_error": "In our tests on five undoped semimetals at 300 K, it had the wrong sign in two, and missed the measured coefficients by 8 to 79 μV/K, while it gave another, Fe₂VAl, a false gap of about 1 eV. In later tests with the DFT code on ScAs and WSi₂, whose bands overlap by over 1 eV, it had the right signs, and missed their small coefficients by up to 7 μV/K. Our only test on a doped crystal whose bands overlap by over 0.1 eV in r²SCAN was Cu₃SbSe₄, which is really a semiconductor, and there it missed measured coefficients by up to 370 μV/K."}, "notes": ["BoltzTraP2 interpolated the bands from 677 k-points that symmetry leaves distinct, and misses further points near the edges by about 3 meV.", "Each mass is that of one parabolic band with as many electrons and the same conductivity or Seebeck coefficient. Those are of the electrons alone, and count the undoped crystal's own among them.", "The values without an axis are for grains of all orientations side by side. In so low a symmetry the axes are the conductivity's principal ones, which are found anew at each doping and temperature.", "While one sign of carrier conducts, the coefficient depends on how the relaxation time changes with energy, and not on its length. The second set of values has scattering in proportion to the density of states, which in doped crystals missed measurements by more, nearly always falling short, and sometimes had the wrong sign. Among undoped semimetals it had the measured sign in CoSi, NbP, NbAs, TaAs and ScAs, but on r²SCAN's bands not in Fe₂VAl.", "Doping only moves the Fermi level in the static crystal's bands, which is crude at 10²¹ per cm³. Phonon drag and polarons are left out, and whether the crystal can be so doped or so heated isn't calculated."], "caution": "Some of these results are doubtful; see the notes after them.", "structure": {"cell": {"a": 6.453, "b": 3.838, "c": 7.374, "beta": 90.78}, "sites": [["Zr", "1a", 0, 0, 0], ["Zr", "1b", 0.0727, 0.5, 0.6113], ["Ti", "1a", 0.5103, 0, 0.1256], ["Ni", "1a", 0.9108, 0, 0.3603], ["Ni", "1b", 0.1547, 0.5, 0.25], ["Pd", "1a", 0.3926, 0, 0.7336], ["Pd", "1b", 0.6892, 0.5, 0.8699], ["As", "1a", 0.2945, 0, 0.4043], ["As", "1a", 0.7821, 0, 0.6618], ["As", "1b", 0.2945, 0.5, 0.9506], ["As", "1b", 0.7751, 0.5, 0.2141]], "relaxed_in": "r²SCAN", "starting_structure": "a calculated one from the Open Quantum Materials Database"}, "values": {"net_doping_per_cm3": [1e+18, 1e+19, 1e+20, 1e+21], "seebeck_coefficient_microvolt_per_K": {"300 K": [2, 1, -5, -39], "600 K": [2, 1, -8, -59], "900 K": [-2, -2, -10, -57]}, "seebeck_coefficient_with_scattering_by_density_of_states_microvolt_per_K": {"300 K": [4, 4, 3, 8], "600 K": [5, 5, 5, 13], "900 K": [12, 12, 12, 19]}, "seebeck_coefficient_by_axis_microvolt_per_K": {"best conducting": {"300 K": [8, 7, 3, -44], "600 K": [23, 22, 13, -69], "900 K": [32, 32, 25, -74]}, "second": {"300 K": [-5, -6, -14, -32], "600 K": [-22, -23, -33, -43], "900 K": [-40, -41, -47, -30]}, "third": {"300 K": [0, -1, -9, -40], "600 K": [-2, -3, -13, -69], "900 K": [-17, -18, -24, -76]}}, "conductivity_over_relaxation_time_1e18_per_ohm_m_s": {"300 K": [18, 18, 18, 32], "600 K": [21, 21, 21, 31], "900 K": [25, 25, 25, 31]}, "conductivity_over_relaxation_time_by_axis_1e18_per_ohm_m_s": {"best conducting": {"300 K": [26, 26, 26, 42], "600 K": [30, 30, 29, 40], "900 K": [36, 36, 35, 38]}, "second": {"300 K": [20, 20, 20, 35], "600 K": [23, 23, 23, 35], "900 K": [26, 26, 27, 37]}, "third": {"300 K": [9.4, 9.4, 9.5, 18], "600 K": [11, 11, 11, 17], "900 K": [13, 14, 14, 18]}}, "undoped_seebeck_coefficient_microvolt_per_K": {"300 K": 2, "600 K": 2, "900 K": -2}, "undoped_seebeck_coefficient_with_scattering_by_density_of_states_microvolt_per_K": {"300 K": 4, "600 K": 5, "900 K": 12}, "undoped_seebeck_coefficient_by_axis_microvolt_per_K": {"best conducting": {"300 K": 8, "600 K": 23, "900 K": 33}, "second": {"300 K": -5, "600 K": -22, "900 K": -40}, "third": {"300 K": 0, "600 K": -2, "900 K": -17}}, "undoped_conductivity_over_relaxation_time_1e18_per_ohm_m_s": {"300 K": 18, "600 K": 21, "900 K": 25}, "undoped_conductivity_over_relaxation_time_by_axis_1e18_per_ohm_m_s": {"best conducting": {"300 K": 26, "600 K": 30, "900 K": 36}, "second": {"300 K": 20, "600 K": 23, "900 K": 26}, "third": {"300 K": 9.4, "600 K": 11, "900 K": 13}}, "undoped_carriers_of_each_sign_per_cm3": {"300 K": 1.9e+20, "600 K": 2.6e+20, "900 K": 3.8e+20}, "fermi_level_above_the_conduction_band_bottom_eV": {"300 K": [0.17, 0.17, 0.19, 0.35], "600 K": [0.17, 0.17, 0.19, 0.32], "900 K": [0.16, 0.16, 0.18, 0.29]}, "conductivity_mass_in_electron_masses": {"300 K": [0.56, 0.56, 0.6, 0.9], "600 K": [0.68, 0.68, 0.71, 1.0], "900 K": [0.88, 0.88, 0.91, 1.2]}, "seebeck_mass_in_electron_masses": {"300 K": [0.72, 0.73, 0.78, 1.4], "600 K": [0.89, 0.89, 0.94, 1.4], "900 K": [1.1, 1.1, 1.1, 1.4]}, "highest_power_factor_over_relaxation_time_1e10_W_per_m_K2_s": {"300 K": 4.8, "600 K": 11, "900 K": 10}, "doping_at_that_power_factor_per_cm3": {"300 K": 1e+21, "600 K": 1e+21, "900 K": 1e+21}, "seebeck_coefficient_at_that_power_factor_microvolt_per_K": {"300 K": -39, "600 K": -59, "900 K": -57}, "overlap_of_these_bands_eV": 0.32}, "ground_state": {"method": "r²SCAN", "program": "dft", "energy_above_hull_meV_per_atom": 14, "magnetic_order": "none"}, "notes_on_the_results": {"notes": ["The bands are r²SCAN's, corrected by a fit to HSE06's own levels at 54 k-points. Near the edges the fit misses a point that is left out of it by about 16 meV, on average.", "The bands have an overlap of 0.32 eV, against an overlap of 0.20 eV in r²SCAN with spin–orbit coupling. A narrow gap or an overlap can change much with the method, and these results with it. HSE06 was made self-consistent on a thin k-mesh, which can widen a narrow gap by about 0.05 eV.", "Within 0.3 eV of their bottom, the conduction bands have minima at the zone-boundary point k = (0, 0, 0.5) (one valley) and at a point near k = (0.45, 0, 0.42) (2 valleys, 0.12 eV higher). Here k is in the reciprocal axes of the conventional cell. Valleys with a barrier of under 15 meV between them count as one.", "If the real crystal has a gap, even HSE06 may leave it too narrow or closed, since the structure was relaxed without one, which can move the bonds that set it.", "The undoped crystal's own electrons and holes change the coefficient by 10 μV/K or more up to 10²⁰ per cm³ at 300 K, up to 10²¹ at 600 K and up to 10²¹ at 900 K, and the second set's often at heavier doping and lower temperature too. Those values, of which some even have their sign reversed, hang on the overlap, and on giving electrons and holes the same relaxation time.", "The undoped values hang on the overlap, and the coefficient above all on the assumption that electrons and holes have the same relaxation time. At 900 K the two sets disagree even in its sign, so the bands alone don't settle it.", "The highest power factor is sought among the dopings of 10¹⁷ to 10²¹ per cm³ that give the coefficient the carriers' own sign, and leave the Fermi level within 0.5 eV of the overlap. At 300, 600 and 900 K it is still rising at one of those limits. At 300, 600 and 900 K its coefficient is under 100 μV/K in size, so the carriers' own conduction of heat would leave a poor thermoelectric."]}, "run_times": {"this_property": ["r²SCAN+SOC single point with band energies, 14 runs (11 atoms, 288 k-points): from 41 s (bands at 37 k-points) to 97 s (bands at 73 k-points) on 16 vCPUs, summing to 17 min.", "Gaussian-process model of a hybrid's correction to the bands, 4 runs: 3 to 5 s each on 4 vCPUs (AMD EPYC), summing to 17 s.", "HSE06+SOC single point with band energies, 4 runs (11 atoms, 30 k-points, light settings): from 3.0 min (bands at 9 k-points) to 4.6 min (bands at 12 k-points) on 16 vCPUs (AMD EPYC), summing to 14 min.", "BoltzTraP2, band interpolation and Boltzmann transport (11 atoms, 18 bands, 677 irreducible k-points): 44 s on 4 vCPUs (AMD EPYC).", "BoltzTraP2, band interpolation and search for valleys (11 atoms, 18 bands, 677 irreducible k-points): 31 s on 4 vCPUs (AMD EPYC).", "Together these used 8.4 vCPU-hours."]}}